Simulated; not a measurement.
{"molecule": "GeH(OMe)2", "what": "The cross section and rate for the ionisation of hydridodimethoxogermanium by electrons, with its polarisability, in the gas", "formula": "C2H7GeO2", "ligands": {"OMe": "methoxo"}, "about": "Each species is calculated as one molecule in vacuum, in its lowest form found. Molecules are chosen to fill series, and some have never been made.", "series": ["The ions of MH(OMe)2, in the gas", "The ions of Ge(OMe)2X, in the gas", "The ions of GeHX2, in the gas", "The ions of GeHₙ(OMe)2, in the gas", "The ions of GeH₃₋ₙ(OMe)ₙ, in the gas", "The ions of GeH(OMe)ₙ, in the gas"], "method": {"structure": "The lowest form found of the neutral, a doublet, from starts that the learned potential OrbMol-v2 proposed. It was relaxed in ωB97X-D3(BJ), in PySCF.", "cross_section": "The binary-encounter-Bethe (BEB) model of Kim and Rudd (Phys. Rev. A 50, 3954), a formula with no fitted constant, on the binding and kinetic energies of Hartree–Fock orbitals from PySCF 2.15.1. Those are in def2-TZVP. The level with the largest share (96%) of the orbital that ωB97X-D3(BJ)'s ion lacks is moved to ωB97M-V's vertical ionisation energy, as is any that lies above that, and the others keep Hartree–Fock's energies, which are often too deep. The rates depend strongly on those levels, so they're rougher than the peak. It's the total over all the ions that a collision gives, but leaves out excitation followed by autoionisation. Orbitals of like energies are listed together. Atoms beyond Ne have that basis uncontracted, and SBKJC core potentials, after Huo and Kim (Chem. Phys. Lett. 319, 576). Ionisation from those cores is left out.", "on_G₀W₀'s_levels": "The same sum, on ωB97X-D3(BJ)'s orbitals in that basis, with their binding energies from PySCF's G₀W₀ (density-fitted, by analytic continuation), and with no level moved. Each estimates a band of the photoelectron spectrum, without spin–orbit coupling, though beyond about 20 eV a real band often breaks up into satellites. Levels that DFT puts deeper than 40 eV only keep DFT's energies, and are marked so. A level's make-up is Löwdin's, in the free atoms' orbitals. Each spin has levels of its own, which only roughly stand for the ion's multiplets.", "dipole_and_polarisability": "ωB97M-V without its VV10 term, in PySCF, with all electrons in x2c-TZVPPall and diffuse functions. The polarisability is the electronic part alone, from the dipole in small static fields."}, "checks_against_measurements": ["On 13 measured peak cross sections of main-group molecules (etchants, CO2 and halides of Si, Ga, Ge and Sn), BEB on Hartree–Fock's levels is off by a mean of 1.54 Å² (20.6%), and it misses the limits that were set beforehand (20% in values, 50% in their differences, and 85% of those with the right sign). Its mean signed error is -9.8%, and its largest is 3.71 Å². Its differences between related molecules are 38% off, and 10 of the 11 that are clearly not zero have the right sign. On those 13, BEB on G₀W₀'s levels is off by 22.7%, and misses the limits too. On 7 more (alcohols, oxides of nitrogen and C2H2), which are too few to judge, the two are off by 12.5% and 20.6%, or 16.1% and 19.5% with a rough value for SiMe4.", "The rates, and the cross sections away from the peak, aren't checked.", "On 240 measured photoelectron bands up to 20 eV, of 50 small closed-shell molecules with no metal (matched in order), G₀W₀ is off by a mean of 0.24 eV (1.6%) and at most 1.0 eV, which passes the limit of 3% that was set beforehand. On 58 measured first bands of closed shells, many with heavy atoms, G₀W₀ is off by a mean of 0.15 eV (1.3%) and at most 0.5 eV, which passes the limit of 3% that was set beforehand. Radicals' aren't checked.", "On 16 measured polarisabilities (of hydrides, halides, three metallocenes and OsO4), ωB97M-V is off by a mean of 0.31 Å³ (3.6%), which passes the limit of 6% that was set beforehand, as do its trends. It had no case like this one, so this counts as unchecked."], "vertical_ionisation_energy_eV": {"ωB97M-V": 8.18, "PBE0-D3(BJ)": 8.12, "r²SCAN-D4": 8.03, "B2GP-PLYP-D3(BJ)": 8.07, "CCSD(T)": 8.09}, "Hartree–Fock_orbitals_[binding_eV,kinetic_eV,electrons]": [[9.3, 28.1, 1, "moved to the ionisation energy"], [11.8, 53.1, 1], [12.1, 51.1, 2], [12.3, 47.6, 1], [12.5, 42.1, 1], [12.7, 48.3, 2], [13.3, 37.2, 1], [14.4, 33.6, 1], [15.1, 35.8, 1], [16.0, 43.2, 2], [16.5, 37.5, 2], [16.9, 37.1, 2], [17.1, 34.5, 3], [17.5, 38.2, 1], [19.3, 33.6, 1], [20.1, 30.9, 1], [24.9, 40.8, 4], [35.9, 69.1, 3], [36.6, 67.7, 1], [306.7, 436.0, 4], [559.1, 794.5, 4]], "BEB_cross_section_Å²": {"10 eV": 0.214, "12 eV": 0.444, "15 eV": 1.37, "20 eV": 3.64, "30 eV": 7.47, "50 eV": 10.9, "70 eV": 11.8, "100 eV": 11.7, "200 eV": 9.49, "500 eV": 5.67, "1000 eV": 3.46}, "its_peak": {"eV": 80, "Å²": 11.8}, "BEB_rate_coefficient_for_Maxwellian_electrons_m³_per_s": {"kT = 2 eV": {"value": 3e-16, "with_the_methods'_highest_and_lowest_ionisation_energies": [3e-16, 3.3e-16]}, "kT = 3 eV": {"value": 2.2e-15, "with_the_methods'_highest_and_lowest_ionisation_energies": [2.2e-15, 2.2e-15]}, "kT = 5 eV": {"value": 1.4e-14, "with_the_methods'_highest_and_lowest_ionisation_energies": [1.4e-14, 1.4e-14]}, "kT = 10 eV": {"value": 7.5e-14, "with_the_methods'_highest_and_lowest_ionisation_energies": [7.5e-14, 7.5e-14]}}, "on_G₀W₀'s_levels": {"G₀W₀_levels_[binding_eV,kinetic_eV,electrons,make-up]": [[8.4, 32.5, 1, "38% Ge 4p, 29% O 2p"], [10.4, 56.9, 1, "77% O 2p"], [10.7, 57.3, 1, "75% O 2p"], [11.1, 51.1, 2, "64% O 2p"], [11.5, 51.3, 2, "62% O 2p"], [11.6, 43.9, 1, "49% O 2p, 24% H 1s"], [12.2, 38.9, 1, "37% O 2p, 27% H 1s"], [13.6, 35.4, 1, "30% H 1s, 25% O 2p"], [14.1, 37.7, 1, "28% O 2p, 28% H 1s"], [14.9, 41.0, 2, "42% C 2p, 32% O 2p"], [15.4, 34.2, 3, "45% C 2p, 26% O 2p"], [15.7, 34.9, 3, "39% C 2p, 30% O 2p"], [16.0, 36.6, 1, "40% C 2p, 34% O 2p"], [16.1, 38.5, 1, "38% O 2p, 37% C 2p"], [17.9, 33.1, 1, "31% O 2p, 25% Ge 4s"], [18.2, 31.3, 1, "29% Ge 4s, 27% O 2p"], [22.3, 42.1, 4, "37% C 2s, 30% H 1s"], [30.5, 69.2, 3, "65% O 2s"], [31.0, 67.1, 1, "64% O 2s"], [280.7, 435.6, 4, "99% C 1s", "DFT's"], [522.8, 793.9, 4, "100% O 1s", "DFT's"]], "BEB_cross_section_Å²": {"10 eV": 0.156, "12 eV": 0.584, "15 eV": 1.81, "20 eV": 4.65, "30 eV": 8.9, "50 eV": 12.5, "70 eV": 13.4, "100 eV": 13.2, "200 eV": 10.6, "500 eV": 6.29, "1000 eV": 3.83}, "its_peak": {"eV": 77, "Å²": 13.4}, "BEB_rate_coefficient_for_Maxwellian_electrons_m³_per_s": {"kT = 2 eV": 3.5e-16, "kT = 3 eV": 2.7e-15, "kT = 5 eV": 1.7e-14, "kT = 10 eV": 9e-14}, "agreement": "Its first level, at 8.44 eV, is 3% above ωB97M-V's vertical ionisation energy. Its peak is 13% above that on Hartree–Fock's levels, and its rate at kT = 3 eV is 24% above theirs."}, "in_ωB97M-V": {"dipole_moment_D": 1.43, "mean_polarisability_Å³": 10.3}, "atoms_in_ωB97X-D3(BJ)_Å": "Ge 0.000 0.000 0.000; H 0.624 1.393 -0.334; C 1.606 -1.321 -1.835; O 0.284 -1.107 -1.373; H 1.546 -1.826 -2.801; H 2.150 -0.377 -1.974; H 2.176 -1.955 -1.147; C -2.636 -0.837 -0.207; O -1.752 0.256 -0.005; H -2.620 -1.525 0.647; H -3.645 -0.431 -0.305; H -2.384 -1.394 -1.114", "run_times": ["ωB97X-D3(BJ) relaxations of a neutral species, with its vibrations, and its single points in four functionals and with spin–orbit coupling, and its ions at that structure, its Hartree–Fock orbitals and its dipole in small fields, in PySCF (12 atoms): 1,565 s on 4 vCPUs (AMD EPYC).", "ωB97X-D3(BJ) single points of a neutral and its cation, with the neutral's Hartree–Fock orbitals and G0W0 levels, in PySCF (12 atoms): 105 s on 4 vCPUs (Intel Xeon)."]}